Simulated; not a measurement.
{"material": "Fm-3m Fe₃Al(111) on Pm-3n W(111)", "family": "joints between two conductors", "design": {"substrate": "W Pm-3n", "film": "Fe3Al", "fit": 1}, "method": "One abrupt interface between two stoichiometric slabs in vacuum, at 0 K, with the film strained to the substrate. Indices are on the axes of each space group's standard setting. Each crystal was relaxed beforehand in r²SCAN+rVV10 in VASP. The learned potential PET-MAD ranked its faces and endings, and with D3 chose the arrangement, and but for magnetic metals and some other magnets set the film's thinning and inner displacements and each slab's far face, which DFT holds as they are. r²SCAN+rVV10 in our DFT code (PAW, 480 eV, dipole correction) relaxed up to 6 Å on each side of the interface, and the same atoms of each slab alone, for up to three pairs of endings. The values are those of the pair with the highest work of separation less the cost of its two cuts, which is the potential's less what the bare slabs gain in DFT.", "check_against_measurements": {"summary": "The works were compared with published values for 30 pairs. The 6 pairs of solid elements, whose values rest on estimated surface energies, were 0.27 J/m² off (root mean square), but the 24 of a metal on a carbide, nitride or boride, mostly measured as liquid drops and then raised by 28% (the median by which the solid metals' calculated surface energies exceed their liquids' measured surface tensions), were 1.3 J/m² too high on average, and their differences hardly beat predicting none (1.15 against 1.26 J/m²). The work functions of 41 faces, nearly all of elements, were 0.31 eV off, and 0.11 eV too low on average. Works between other compounds, and the distance, are unchecked. About a fifth of the library was added after this comparison: most of its magnets, ordered alloys and semimetals, every crystal of over 24 atoms, and those with Pr, Nd or a noble gas.", "properties": {"work of separation": {"bar": "missed, with an error in a change of 1.18 J/m², against a bar of 0.45 and 1.44 for predicting no change", "least_change_taken_as_resolved": "1.45 J/m²"}, "contact potential": {"bar": "missed, with an error in a change of 0.41 eV, against a bar of 0.30 and 0.82 for predicting no change", "least_change_taken_as_resolved": "0.45 eV"}}}, "warnings": ["r²SCAN often makes a magnetic metal's moments too large, as it may Fe₃Al's.", "Nothing tests how far the two crystals would react in time, or whether this interface could be grown. Other faces, endings or oxygen contents can give very different values."], "substrate": {"formula": "W", "space_group": "Pm-3n", "lattice_lengths_A": [5.037, 5.037, 5.037], "face": "(111)", "cells_in_the_ending": 1, "outer_planes_before_relaxing": "W, W₃ at 0.7 Å, W at 1.5 Å, W₃ at 2.2 Å", "bare_work_function_eV": 4.36}, "film": {"formula": "Fe3Al", "space_group": "Fm-3m", "lattice_lengths_A": [5.755, 5.755, 5.755], "face": "(111)", "cells_in_the_ending": 1, "outer_planes_before_relaxing": "Fe, Fe at 0.8 Å, Fe at 1.7 Å, Al at 2.5 Å", "on_the_relaxed_bare_face": "each element's outermost atom lies at a depth of 0.0 Å for Fe and 2.5 Å for Al", "note": "The lattice lengths are the unstrained crystal's, and the bare levels the strained film's.", "bare_work_function_eV": 3.81}, "fit": "3 cells of Fe₃Al(111) on 1 of W(111), with [11-2] along [10-1], in 43.9 Å² and 80 atoms; the film is strained by +1.1% and +1.1% in the plane and −1.2% along its normal", "values": {"work_of_separation_J_per_m2": 6.29, "shortest_distance_across_A": 2.47, "contact_potential_eV": -0.55}, "standard_errors": {}, "definitions": {"work_of_separation_J_per_m2": "The energy to part the interface into two relaxed slabs, with the film still strained.", "shortest_distance_across_A": "The shortest distance between an atom of the substrate and one of the film.", "contact_potential_eV": "The film's work function less the substrate's, on the bare faces that join."}, "search": ["the learned potential PET-MAD, with D3's dispersion, relaxed 96 placings of 6 pairs of endings, and has a work of separation of 7.64 J/m² for this one", "W ends, before relaxing and in one cell of its face, in W, W₃ at 0.7 Å, W at 1.5 Å, W₃ at 2.2 Å", "Fe₃Al ends, before relaxing and in one cell of its face, in Fe, Fe at 0.8 Å, Fe at 1.7 Å, Al at 2.5 Å", "the potential has no spin, and was given Cr in place of Fe", "in the search, magnetic Fe₃Al kept its bulk's structure throughout"], "other_endings": ["in the same DFT with W ending in W₃, W at 0.7 Å, W₃ at 1.5 Å, W at 2.2 Å and Fe₃Al ending in Fe, Fe at 0.8 Å, Al at 1.7 Å, Fe at 2.5 Å, which ranks 0.28 J/m² behind: contact potential −0.55 eV and work of separation 6.33 J/m², with a bare work function of 4.49 eV for W, a bare work function of 3.94 eV for Fe₃Al and Fe–W nearest across (its joined cell's furthest atom, of Fe, moved 1.22 Å; less sure, for a rearranged joined cell)", "in the same DFT with W ending in W₃, W at 0.7 Å, W₃ at 1.5 Å, W at 2.2 Å, which ranks 0.31 J/m² behind: contact potential −0.68 eV and work of separation 5.98 J/m², with a bare work function of 4.49 eV for W and Fe–W nearest across (its joined cell's furthest atom, of Fe, moved 0.18 Å)"], "bonding": "shortest distance across 2.47 Å (Fe–W, the film's atom first); contacts within 1.17 times their covalent radii and 0.7 Å of both atoms' shortest: Fe–W 63.7 per nm² at 2.47–3.13 Å", "magnetism": ["bulk Fe₃Al is ferromagnetic, with 2.6 µB on Fe and 7.3 µB for each formula unit, which came lowest from 10 collinear starts in VASP's r²SCAN before it was relaxed, by 131 meV for each magnetic atom; longer and non-collinear orders weren't tried, and the real crystal's may differ", "in our DFT code's spheres, which differ from VASP's, its magnetic atoms nearest the interface have 2.5 to 2.8 µB on Fe, against 2.8 to 3.2 µB on Fe at the bare face; inside the slab they have 2.6 µB on Fe", "with spins started as in the bulk, the joined cell has 88.0 µB, and its parts 92.1"], "moments_of_the_structures_atoms_bohr_magnetons": [-0.0, 0.0, -0.0, 0.0, 0.0, 0.0, 0.0, 0.01, 0.01, 0.01, 0.01, 0.0, -0.0, -0.0, -0.0, 0.01, 0.01, 0.01, 0.01, 0.01, -0.02, -0.02, -0.02, -0.02, -0.01, -0.01, -0.01, -0.02, -0.12, -0.12, -0.12, -0.32, -0.14, 2.68, 2.74, 2.67, -0.1, 2.59, 2.67, 2.57, -0.1, 2.72, 2.59, 2.59, -0.11, 2.4, 2.52, 2.51, -0.14, 2.68, 2.74, 2.67, -0.1, 2.6, 2.67, 2.57, -0.1, 2.72, 2.63, 2.6, -0.11, 2.77, 2.52, 2.51, -0.14, 2.68, 2.73, 2.68, -0.11, 2.59, 2.67, 2.57, -0.1, 2.72, 2.7, 2.59, -0.11, 2.83, 2.52, 2.51], "structure": {"cell_A": [[7.123, 0.0, 0.0], [-3.562, 6.169, 0.0], [0.0, 0.0, 38.4]], "symbols": "W W W W W W W W W W W W W W W W W W W W W W W W W W W W W W W W Al Fe Fe Fe Al Fe Fe Fe Al Fe Fe Fe Al Fe Fe Fe Al Fe Fe Fe Al Fe Fe Fe Al Fe Fe Fe Al Fe Fe Fe Al Fe Fe Fe Al Fe Fe Fe Al Fe Fe Fe Al Fe Fe Fe", "substrate_atoms": 32, "positions_from_the_learned_potential_A": [[2.98, 4.6, 7.36], [1.67, 0.27, 7.36], [6.06, 1.3, 7.36], [3.56, 2.06, 7.86], [0.93, 5.58, 8.58], [-1.73, 4.17, 8.59], [0.82, 2.57, 8.59], [-3.56, 6.17, 9.41], [2.72, 0.52, 10.08], [5.31, 2.09, 10.08], [2.66, 3.55, 10.08], [0.0, 4.11, 10.78], [0.89, 1.54, 11.5], [1.78, 6.16, 11.5], [-2.67, 4.63, 11.5], [3.56, 2.06, 12.25], [-0.88, 2.57, 12.96], [1.77, 4.12, 12.96], [-0.89, 5.64, 12.96], [0.0, 0.0, 13.7], [4.42, 3.52, 14.45], [1.86, 2.07, 14.45], [4.4, 0.57, 14.45], [0.0, 4.11, 15.06], [2.67, 4.62, 15.83], [1.78, 0.0, 15.83], [6.23, 1.54, 15.83], [3.56, 2.06, 17.57], [0.74, 5.63, 17.19], [-1.69, 4.0, 17.19], [0.94, 2.71, 17.19], [7.12, 0.0, 17.97], [5.94, 2.06, 31.04], [3.56, 6.17, 30.22], [1.19, 2.06, 29.4], [5.94, 2.06, 28.58], [3.56, 6.17, 27.76], [1.19, 2.06, 26.94], [5.94, 2.06, 26.12], [3.56, 6.17, 25.3], [1.19, 2.06, 24.48], [5.94, 2.06, 23.66], [3.56, 6.17, 22.83], [1.19, 2.06, 22.01], [5.94, 2.06, 21.19], [3.56, 6.17, 20.37], [1.19, 2.06, 19.55], [5.94, 2.06, 18.73], [2.37, 4.11, 31.04], [3.56, 2.06, 30.22], [4.75, 4.11, 29.4], [2.37, 4.11, 28.58], [3.56, 2.06, 27.76], [4.75, 4.11, 26.94], [2.37, 4.11, 26.12], [3.56, 2.06, 25.3], [4.75, 4.11, 24.48], [2.37, 4.11, 23.66], [3.56, 2.06, 22.83], [4.75, 4.11, 22.01], [2.37, 4.11, 21.19], [3.56, 2.06, 20.37], [4.75, 4.11, 19.55], [2.37, 4.11, 18.73], [-1.19, 6.17, 31.04], [-0.0, 4.11, 30.22], [1.19, 6.17, 29.4], [-1.19, 6.17, 28.58], [-0.0, 4.11, 27.76], [1.19, 6.17, 26.94], [-1.19, 6.17, 26.12], [-0.0, 4.11, 25.3], [1.19, 6.17, 24.48], [-1.19, 6.17, 23.66], [-0.0, 4.11, 22.83], [1.19, 6.17, 22.01], [-1.19, 6.17, 21.19], [-0.0, 4.11, 20.37], [1.19, 6.17, 19.55], [-1.19, 6.17, 18.73]], "relaxed_positions_A": [[2.98, 4.6, 7.36], [1.67, 0.27, 7.36], [6.06, 1.3, 7.36], [3.56, 2.06, 7.86], [0.93, 5.58, 8.58], [-1.73, 4.17, 8.59], [0.82, 2.57, 8.59], [-3.56, 6.17, 9.41], [2.72, 0.52, 10.08], [5.31, 2.09, 10.08], [2.66, 3.55, 10.08], [0.0, 4.11, 10.78], [0.89, 1.54, 11.5], [1.78, 6.16, 11.5], [-2.67, 4.63, 11.5], [3.56, 2.06, 12.25], [-0.88, 2.57, 12.97], [1.78, 4.12, 12.97], [-0.89, 5.65, 12.97], [0.0, -0.0, 13.7], [4.45, 3.58, 14.43], [1.8, 2.06, 14.43], [4.44, 0.53, 14.43], [-0.0, 4.11, 15.11], [2.69, 4.62, 15.87], [1.77, 0.01, 15.88], [6.22, 1.53, 15.88], [3.56, 2.06, 16.75], [0.8, 5.63, 17.27], [-1.71, 4.05, 17.27], [0.91, 2.66, 17.27], [7.12, -0.0, 18.03], [5.93, 2.05, 31.11], [3.56, 6.17, 30.29], [1.18, 2.05, 29.46], [5.93, 2.05, 28.64], [3.56, 6.17, 27.82], [1.18, 2.05, 27.0], [5.93, 2.05, 26.18], [3.56, 6.17, 25.36], [1.18, 2.05, 24.54], [5.94, 2.07, 23.65], [3.56, 6.17, 22.95], [1.21, 1.99, 22.1], [5.98, 2.19, 21.14], [3.56, 6.17, 20.51], [1.13, 1.99, 19.72], [5.59, 1.99, 18.63], [2.37, 4.11, 31.11], [3.56, 2.05, 30.29], [4.75, 4.11, 29.46], [2.37, 4.11, 28.64], [3.56, 2.05, 27.82], [4.75, 4.11, 27.0], [2.37, 4.11, 26.18], [3.56, 2.05, 25.36], [4.75, 4.11, 24.54], [2.35, 4.1, 23.66], [3.56, 2.05, 22.88], [4.68, 4.13, 22.1], [2.24, 4.08, 21.14], [3.56, 2.06, 20.28], [4.72, 4.19, 19.72], [2.6, 3.85, 18.63], [-1.19, 6.17, 31.11], [-0.0, 4.11, 30.29], [1.18, 6.17, 29.46], [-1.19, 6.17, 28.64], [-0.0, 4.11, 27.82], [1.18, 6.17, 27.0], [-1.19, 6.17, 26.18], [-0.0, 4.11, 25.36], [1.18, 6.17, 24.54], [-1.17, 6.15, 23.65], [-0.0, 4.11, 22.85], [1.23, 6.22, 22.1], [-1.09, 6.07, 21.14], [-0.0, 4.11, 19.56], [1.27, 6.15, 19.72], [-1.07, 6.5, 18.63]], "largest_force_eV_per_A": 0.041}, "run_times": ["structure search with the learned potential PET-MAD and D3 (80 atoms): 262 s on 16 vCPUs (AMD EPYC).", "r²SCAN+rVV10 relaxation of a slab in our DFT code, 7 runs (32 to 80 atoms): 82 to 2,476 s each on 16 vCPUs (AMD EPYC, Intel Xeon).", "r²SCAN+rVV10 single point of a slab in our DFT code, 3 runs (80 atoms): 228 to 296 s each on 60 vCPUs (Intel Xeon).", "r²SCAN+rVV10 single point of a slab in our DFT code, 4 runs (32 to 48 atoms): 29 to 222 s each on 16 vCPUs (AMD EPYC, Intel Xeon)."]}